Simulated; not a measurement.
{"formula": "Li3YSe3", "space_group": "R-3", "property": "elastic stiffness", "method": {"name": "r²SCAN, from the stresses under strains of about 1% with the atoms relaxed, at 0 K", "program": "dft", "known_error": "In our tests of r²SCAN on semiconductors and insulators without moments, the bulk modulus was typically 6% from the measured one (167 crystals), and the shear modulus 4%, mostly too high (57)."}, "notes": ["The constants are the independent ones, in Voigt's notation, with x along a and y in the plane of a and b.", "The first three moduli are a polycrystal's, as Hill's means of Reuss's and Voigt's bounds, and they give the sound speeds and the Debye temperature. The hydrostatic bulk modulus is a single crystal's, in the limit of zero pressure. The minimum conductivity is Cahill's estimate of what vibrations alone would carry in the same solid fully disordered, at high temperature, and isn't the crystal's.", "An elastically stable crystal can still have unstable vibrations.", "The remaining notes are on the crystal's structure and ground state.", "The gap in r²SCAN is typically 20 to 30% too narrow, by our tests."], "values": {"bulk_modulus_GPa": 41.0, "shear_modulus_GPa": 26.7, "young_modulus_GPa": 65.9, "poisson_ratio": 0.23, "elastically_stable": true, "elastic_constants_GPa": {"C11": 73.1, "C12": 23.3, "C13": 24.6, "C33": 78.0, "C44": 29.8, "C14": 0.8, "C15": -3.6}, "density_g_per_cm3": 3.72, "hydrostatic_bulk_modulus_GPa": 40.9, "bulk_modulus_bounds_GPa": [40.9, 41.0], "shear_modulus_bounds_GPa": [26.4, 27.0], "universal_anisotropy_index": 0.11, "bulk_over_shear_modulus": 1.53, "young_moduli_along_x_y_z_GPa": [60.9, 60.9, 65.4], "linear_compressibilities_along_x_y_z_per_TPa": [8.46, 8.46, 7.48], "longitudinal_sound_speed_km_per_s": 4.54, "transverse_sound_speed_km_per_s": 2.68, "mean_sound_speed_km_per_s": 2.97, "debye_temperature_K": 315, "minimum_lattice_thermal_conductivity_W_per_m_K": 0.7}, "structure": {"cell": {"a": 7.294, "c": 20.163}, "sites": [["Li", "18f", 0.0091, 0.3069, 0.1212], ["Y", "6c", 0, 0, 0.3339], ["Se", "18f", 0.0042, 0.3635, 0.9171]], "relaxed_in": "r²SCAN", "starting_structure": "a calculated one from the Alexandria database"}, "ground_state": {"method": "r²SCAN", "program": "dft", "energy_above_hull_meV_per_atom": 24, "magnetic_order": "none"}, "run_times": {"this_property": ["r²SCAN relaxation in a fixed cell for the elastic constants, 5 runs (14 atoms, 4×4×4 k-mesh): from 8 s (2 steps) to 28 s (4 steps) on 16 vCPUs (Intel Xeon), summing to 86 s."]}}